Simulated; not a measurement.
{"series": "A molecule parts over two of the surface's atoms (the etchant: HCl; the proton's relay: none; the atoms to which its halves are drawn: a cation and N)", "what_changes": "the surface and its site", "about": "These values are gathered from the members' own records, and the series may have further members that aren't given here. A pair of members is compared in the methods that have both. The methods disagree on it if two put it in opposite orders, each by more than any stated margin, and it's otherwise too close to tell if one is within that margin. Signs are counted likewise. A percentage is null where the mean size is within the margin. Agreement between methods doesn't show that they're right.", "quantities": [{"quantity": "the largest rise on the whole way from the reactants to the products, any desorption included, in eV", "methods_and_checks": ["Plane-wave PAW DFT on slabs in VASP 6.6.1, with no zero-point terms. A learned potential proposed the structures, r²SCAN+rVV10 converged them, and any other method is a single point on those. This sort of step hasn't been checked against measurements. Where 17 saddles from the same search were set against experiments, mostly for small molecules on silicon and metals, r²SCAN+rVV10's energy from the gas was off by 0.38 eV on average (70% of their mean size), and too low in 16. These checks, and any counts of repeated searches, are from calculations in our DFT code, another code. The quickest 26 of 28 steps that were searched afresh in both codes had the same sort of outcome, though in one a search found only a part of the path. Their r²SCAN+rVV10 barriers and other energies differed by a mean 0.018 eV (under 2%), and by at most 0.05 eV but for two reaction energies (0.13 and 0.28 eV), whose searches probably found different products. The other 2 weren't compared. RPBE has no dispersion term, so can put a state that dispersion binds, as it does a large adsorbed molecule, far too high. The methods' agreement is therefore also counted without it."], "members": [{"member": "bare AlN(10-10); Al and N", "note": "No saddle was found.", "r²SCAN+rVV10": 0.0}, {"member": "bare GaN(10-10); Ga and N", "note": "No saddle was found.", "r²SCAN+rVV10": 0.0}, {"member": "bare β-Si₃N₄(0001); Si and N", "note": "A path with no barrier was found. The rise from the adsorbed complex is unknown."}, {"member": "bare β-Si₃N₄(10-10); Si and N", "note": "Its own record lists a doubt.", "r²SCAN+rVV10": 0.12, "HSE06-D3(BJ)": 0.14, "rev-vdW-DF2": 0.09, "RPBE": 0.11}]}, {"quantity": "the reaction energy, in eV", "methods_and_checks": ["Plane-wave PAW DFT on slabs in VASP 6.6.1, with no zero-point terms. A learned potential proposed the structures, r²SCAN+rVV10 converged them, and any other method is a single point on those. This sort of step hasn't been checked against measurements. Where 17 saddles from the same search were set against experiments, mostly for small molecules on silicon and metals, r²SCAN+rVV10's energy from the gas was off by 0.38 eV on average (70% of their mean size), and too low in 16. These checks, and any counts of repeated searches, are from calculations in our DFT code, another code. The quickest 26 of 28 steps that were searched afresh in both codes had the same sort of outcome, though in one a search found only a part of the path. Their r²SCAN+rVV10 barriers and other energies differed by a mean 0.018 eV (under 2%), and by at most 0.05 eV but for two reaction energies (0.13 and 0.28 eV), whose searches probably found different products. The other 2 weren't compared. RPBE has no dispersion term, so can put a state that dispersion binds, as it does a large adsorbed molecule, far too high. The methods' agreement is therefore also counted without it."], "members": [{"member": "bare AlN(10-10); Al and N", "note": "Its path ends as Cl (on 1 Al) + H (on 1 N). It's to the lowest product found, which is at another bond or site than the path. The path's own is -3.29 eV in r²SCAN+rVV10.", "r²SCAN+rVV10": -3.51, "HSE06-D3(BJ)": -3.56, "rev-vdW-DF2": -3.26, "RPBE": -2.86}, {"member": "bare GaN(10-10); Ga and N", "note": "Its path ends as Cl (on 1 Ga) + H (on 1 N).", "r²SCAN+rVV10": -3.16, "HSE06-D3(BJ)": -3.22, "rev-vdW-DF2": -2.89, "RPBE": -2.49}, {"member": "bare β-Si₃N₄(0001); Si and N", "note": "Its own record lists a doubt. Its path ends as Cl (on 1 Si) + H (on 1 N).", "r²SCAN+rVV10": -3.65, "HSE06-D3(BJ)": -3.72, "rev-vdW-DF2": -3.39, "RPBE": -2.89}, {"member": "bare β-Si₃N₄(10-10); Si and N", "note": "Its own record lists a doubt. Its path ends as Cl (on 1 Si) + H (on 1 N). It's to the lowest product found, which is at another bond or site than the path. The path's own is -4.21 eV in r²SCAN+rVV10. The lowest product also has N44–Si80 parted, which its energy includes.", "r²SCAN+rVV10": -4.29, "HSE06-D3(BJ)": -4.29, "rev-vdW-DF2": -4.01, "RPBE": -3.65}], "agreement": {"margin": 0.03, "all methods but RPBE": {"on_each_member's_sign": {"agree": 4, "disagree": 0}, "on_each_pair's_order": {"agree": 6, "disagree": 0}}, "all methods": {"on_each_member's_sign": {"agree": 4, "disagree": 0}, "on_each_pair's_order": {"agree": 5, "disagree": 0, "too_close_to_tell": 1}}, "HSE06-D3(BJ) against r²SCAN+rVV10": {"on_each_member's_sign": {"agree": 4, "disagree": 0}, "on_each_pair's_order": {"agree": 6, "disagree": 0}, "mean_difference": -0.045, "mean_absolute_difference_as_percent_of_the_mean_size": 1.2, "mean_absolute_difference_in_changes_between_members_as_percent_of_their_mean_size": 6.2}, "rev-vdW-DF2 against r²SCAN+rVV10": {"on_each_member's_sign": {"agree": 4, "disagree": 0}, "on_each_pair's_order": {"agree": 6, "disagree": 0}, "mean_difference": 0.265, "mean_absolute_difference_as_percent_of_the_mean_size": 7.3, "mean_absolute_difference_in_changes_between_members_as_percent_of_their_mean_size": 2.8}, "RPBE against r²SCAN+rVV10": {"on_each_member's_sign": {"agree": 4, "disagree": 0}, "on_each_pair's_order": {"agree": 5, "disagree": 0, "too_close_to_tell": 1}, "mean_difference": 0.68, "mean_absolute_difference_as_percent_of_the_mean_size": 18.6, "mean_absolute_difference_in_changes_between_members_as_percent_of_their_mean_size": 10.8}}}, {"quantity": "the adsorption energy, in eV", "methods_and_checks": ["Plane-wave PAW DFT on slabs in VASP 6.6.1, with no zero-point terms. A learned potential proposed the structures, r²SCAN+rVV10 converged them, and any other method is a single point on those. This sort of step hasn't been checked against measurements. Where 17 saddles from the same search were set against experiments, mostly for small molecules on silicon and metals, r²SCAN+rVV10's energy from the gas was off by 0.38 eV on average (70% of their mean size), and too low in 16. These checks, and any counts of repeated searches, are from calculations in our DFT code, another code. The quickest 26 of 28 steps that were searched afresh in both codes had the same sort of outcome, though in one a search found only a part of the path. Their r²SCAN+rVV10 barriers and other energies differed by a mean 0.018 eV (under 2%), and by at most 0.05 eV but for two reaction energies (0.13 and 0.28 eV), whose searches probably found different products. The other 2 weren't compared. RPBE has no dispersion term, so can put a state that dispersion binds, as it does a large adsorbed molecule, far too high. The methods' agreement is therefore also counted without it."], "members": [{"member": "bare β-Si₃N₄(0001); Si and N", "note": "Its own record lists a doubt.", "r²SCAN+rVV10": -0.78, "HSE06-D3(BJ)": -0.8, "rev-vdW-DF2": -0.7, "RPBE": -0.19}, {"member": "bare β-Si₃N₄(10-10); Si and N", "note": "Its own record lists a doubt.", "r²SCAN+rVV10": -0.66, "HSE06-D3(BJ)": -0.69, "rev-vdW-DF2": -0.63, "RPBE": -0.28}], "agreement": {"margin": 0.03, "all methods but RPBE": {"on_each_member's_sign": {"agree": 2, "disagree": 0}, "on_each_pair's_order": {"agree": 1, "disagree": 0}}, "all methods": {"on_each_member's_sign": {"agree": 2, "disagree": 0}, "on_each_pair's_order": {"agree": 0, "disagree": 1}}, "HSE06-D3(BJ) against r²SCAN+rVV10": {"on_each_member's_sign": {"agree": 2, "disagree": 0}, "on_each_pair's_order": {"agree": 1, "disagree": 0}, "mean_difference": -0.025, "mean_absolute_difference_as_percent_of_the_mean_size": 3.5, "mean_absolute_difference_in_changes_between_members_as_percent_of_their_mean_size": 8.3}, "rev-vdW-DF2 against r²SCAN+rVV10": {"on_each_member's_sign": {"agree": 2, "disagree": 0}, "on_each_pair's_order": {"agree": 1, "disagree": 0}, "mean_difference": 0.055, "mean_absolute_difference_as_percent_of_the_mean_size": 7.6, "mean_absolute_difference_in_changes_between_members_as_percent_of_their_mean_size": 41.7}, "RPBE against r²SCAN+rVV10": {"on_each_member's_sign": {"agree": 2, "disagree": 0}, "on_each_pair's_order": {"agree": 0, "disagree": 1}, "mean_difference": 0.485, "mean_absolute_difference_as_percent_of_the_mean_size": 67.4, "mean_absolute_difference_in_changes_between_members_as_percent_of_their_mean_size": 175.0}}}]}